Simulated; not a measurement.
{"formula": "CaGeO3", "space_group": "I4_1/a", "property": "relaxed structure and formation energy", "method": {"name": "r²SCAN", "program": "dft", "known_error": "On oxides and halides in our tests, it missed measured formation enthalpies by 0.07 eV per atom and volumes by 1% on average. Its competing phases and elements may have used any of our builds. Put on one zero, their energies agreed within 0.13 meV per atom in nine of ten, but about one magnetic run in fifty ended in another state."}, "notes": ["A learned potential took the relaxation's first steps, and DFT finished it. No distortion of lower symmetry was looked for, except any that an order of spins or orbitals brings, so the crystal may be unstable against one.", "The hull is built from a list of measured and predicted phases of these elements, in the same method. Most of those were relaxed by a learned potential and then loosely by DFT, which in a few left the potential's cell as it was.", "A label such as Ca1 counts that element's sites, in the structure's order.", "The measured crystal that matches it was made under high pressure, and may be only metastable at normal pressure.", "The formation energy is relative to fcc Ca, diamond Ge and O₂ molecules.", "The gap in r²SCAN is typically 20 to 30% too narrow, by our tests."], "structure": {"origin_choice": 2, "cell": {"a": 12.519, "c": 12.363}, "sites": [["Ca", "8c", 0, 0, 0], ["Ca", "8e", 0, 0.25, 0.373], ["Ca", "16f", 0.1244, 0.0034, 0.2473], ["Ge", "4a", 0, 0.25, 0.125], ["Ge", "4b", 0, 0.25, 0.625], ["Ge", "8d", 0, 0, 0.5], ["Ge", "16f", 0.1266, 0.0148, 0.7429], ["O", "16f", 0.0305, 0.0666, 0.8292], ["O", "16f", 0.0406, 0.1468, 0.5346], ["O", "16f", 0.0423, 0.4569, 0.3606], ["O", "16f", 0.0677, 0.3332, 0.0331], ["O", "16f", 0.1391, 0.4739, 0.5563], ["O", "16f", 0.1717, 0.0384, 0.0503]], "relaxed_in": "r²SCAN", "before_relaxation": {"source": "a measured one from the Crystallography Open Database", "space_group": "I4_1/a", "origin_choice": 2, "cell": {"a": 12.535, "c": 12.37}, "sites": [["Ca", "8c", 0, 0, 0], ["Ca", "8e", 0, 0.25, 0.3733], ["Ca", "16f", 0.1246, 0.003, 0.2469], ["Ge", "4a", 0, 0.25, 0.125], ["Ge", "4b", 0, 0.25, 0.625], ["Ge", "8d", 0, 0, 0.5], ["Ge", "16f", 0.1265, 0.0151, 0.7428], ["O", "16f", 0.0309, 0.0662, 0.8287], ["O", "16f", 0.0402, 0.1465, 0.5344], ["O", "16f", 0.043, 0.458, 0.3614], ["O", "16f", 0.0672, 0.3332, 0.0337], ["O", "16f", 0.1392, 0.4726, 0.5555], ["O", "16f", 0.1724, 0.0397, 0.0503]]}}, "values": {"formation_energy_eV_per_atom": -2.536, "energy_above_hull_meV_per_atom": 0, "cohesive_energy_eV_per_atom": 5.43, "band_gap_eV": 3.43, "gap_is_direct": false, "least_direct_gap_eV": 3.51, "density_g_per_cm3": 4.41, "volume_Å3_per_atom": 12.11, "magnetic_order": "none", "dimensions_of_bonding": 3, "is_polar": false, "nearest_neighbours_Å": {"Ge–O": 1.73, "Ca–O": 2.29}, "neighbours": {"Ca1": "6 O (4 at 2.29 and 2 at 2.30 Å) [CaO₆ octahedron, angles 84 to 96°]", "Ca2 and Ca3": "8 O at 2.33 to 2.72 Å", "Ge1, Ge2 and Ge4": "4 O at 1.73 to 1.82 Å [GeO₄ tetrahedron, angles 99 to 115°]", "Ge3": "6 O (2 at 1.88, 2 at 1.90 and 2 at 1.95 Å) [GeO₆ octahedron]", "O1, O4 and O6": "1 Ge at 1.73 to 1.76 Å and 3 Ca at 2.29 to 2.55 Å", "O2, O3 and O5": "2 Ge at 1.78 to 1.95 Å (127 to 138° apart) and 2 Ca at 2.43 to 2.72 Å"}, "shortest_distances_of_other_pairs_Å": {"Ca–Ge": 3.07, "Ge–Ge": 3.33, "Ca–Ca": 3.43}, "lowest_mixture_of_other_formulas": [{"formula": "CaGe2O5", "space_group": "Pbam", "share_of_atoms": 0.533, "formation_energy_eV_per_atom": -2.285, "structure_is_from": "the Materials Project"}, {"formula": "Ca2GeO4", "space_group": "Pnma", "share_of_atoms": 0.467, "formation_energy_eV_per_atom": -2.803, "structure_is_from": "the Materials Project"}], "energy_above_that_mixture_meV_per_atom": -9}, "measured": ["Measured at an unlisted temperature: a = 12.535 Å and c = 12.370 Å (Nakatsuka et al., American Mineralogist, 2005; COD 9003674). That crystal was made under high pressure. The relaxed volume is 0.3% smaller. In the measured cell, the relaxed fractional coordinates put every atom within 0.02 Å of its measured place.", "Measured: density 4.44 g/cm³ (garnet).", "Measured on CaGeO3 (P-1): formation enthalpy -1280 kJ/mol (298 K, thermochemical tables).", "Measured on CaGeO3 (triclinic, P-1): formation enthalpy -1285.3 kJ/mol (298 K).", "Measured on CaGeO3 (Pnma): volume 10.32 Å³/atom (diffraction)."], "notes_on_the_results": {"notes": ["Through its 6 O, Ca1 shares edges with 6 Ca, and corners with 6 Ge. Through their 8 O, Ca2 and Ca3 each share edges with 6 Ca and 4 Ge, and corners with 4 Ge. Through its 4 to 6 O, each Ge shares edges with 2 to 6 Ca, and corners with 0 to 8 Ca and 0 to 6 Ge (Ge–O–Ge 127 to 138°).", "The CaGe₂O₅ in the mixture lies 2 meV per atom below a measured form, which is in space group P-1 (COD 8103645).", "Another structure of this formula, a measured one (COD 1008744) in space group P-1, lies 12 meV per atom above the crystal.", "The relaxed crystal is itself among the listed phases, one from the Materials Project, and the Materials Project or the COD lists a sample in its space group.", "No moments survive from a start with parallel spins.", "The band gap is indirect, from the zone-boundary point k = (1, 0, 0) to Γ. The least direct gap lies at Γ. Here k is in the reciprocal axes of the conventional cell."]}, "run_times": {"relaxation_and_ground_state": ["The learned potential PET-MAD, first guess at the structure, which DFT may not use (80 atoms): 17 s on 4 vCPUs (AMD EPYC).", "r²SCAN single point, 2 runs (80 atoms): 28 s (45 k-points) and 37 s (16 k-points, spin-polarised) on 16 vCPUs (AMD EPYC).", "r²SCAN relaxation (80 atoms, 16 k-points, 4 steps): 31 s on 16 vCPUs (AMD EPYC).", "r²SCAN single point with band energies, 2 runs (80 atoms, 16 k-points): 23 s (bands at 6 k-points) and 40 s (bands at 15 k-points) on 16 vCPUs (AMD EPYC).", "Together these used 44 vCPU-minutes."]}}